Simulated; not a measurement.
{"formula": "Pb4Cu(SO4)2(OH)6", "space_group": "P-1", "property": "magnetic ground state among collinear orders", "method": {"name": "r²SCAN+U (U = 3 eV on Cu)", "program": "dft", "known_error": "It can choose the wrong order, or give one to a crystal that really has none, and on three antiferromagnets of divalent Cu in our tests, r²SCAN with a U made the strongest coupling 1.3 to 1.9 times the measured one. Its competing phases and elements may have used one too. Put on one zero, their energies agreed within 0.13 meV per atom in nine of ten, but about one magnetic run in fifty ended in another state."}, "notes": ["The moments are spins alone, and a site's is that within a sphere whose radius is about 0.4 of its atom's shortest bond.", "The values with spin–orbit coupling rest on a further run, with no atom moved and the spins started along c. All the others leave it out.", "In our tests on ten oxides and oxychlorides of divalent Cu, the gap in r²SCAN with a U missed measured ones by 0.4 eV on average, and was from 1.0 too narrow to 0.4 too wide.", "Where Cu is beyond divalent, the gap and the moments can be false: r²SCAN with a U gave both to LaCuO₃, whose films are paramagnetic metals (Wang et al., arXiv:2504.07369, 2025)."], "caution": "Some of these results are doubtful; see the notes after them.", "values": {"magnetic_order": "ferromagnetic", "kind_of_order_is_decided_in_this_method": false, "net_moment_μB_per_formula_unit": 1.0, "magnetisation_T": 0.035, "site_moments_μB": {"Cu": 0.73}, "with_spin_orbit": {"sizes_of_spin_moments_μB": {"Cu": 0.73}, "net_spin_moment_μB_per_formula_unit": 1.0}, "without_it_on_the_same_k_points": {"sizes_of_spin_moments_μB": {"Cu": 0.73}, "net_spin_moment_μB_per_formula_unit": 1.0}, "list_of_orders": [{"order": "spins opposed in none of the Cu–Cu pairs at 5.82 Å and half at 7.98 Å", "energy_meV_per_magnetic_atom": 0.0}, {"order": "parallel spins", "energy_meV_per_magnetic_atom": 0}, {"order": "spins opposed in none of the Cu–Cu pairs at 5.82 Å and all at 7.98 Å", "energy_meV_per_magnetic_atom": 0.0}, {"order": "spins opposed in all of the Cu–Cu pairs at 5.82 Å and all at 7.98 Å", "energy_meV_per_magnetic_atom": 0.1}]}, "structure": {"cell": {"a": 5.819, "b": 7.979, "c": 7.982, "alpha": 111.92, "beta": 97.65, "gamma": 100.12}, "sites": [["Pb", "2i", 0.3693, 0.2552, 0.4883], ["Pb", "2i", 0.4424, 0.7291, 0.9537], ["Cu", "1a", 0, 0, 0], ["H", "2i", 0.1576, 0.3446, 0.1946], ["H", "2i", 0.1809, 0.59, 0.5494], ["H", "2i", 0.2184, 0.9199, 0.7499], ["S", "2i", 0.06, 0.7374, 0.2767], ["O", "2i", 0.0846, 0.8097, 0.482], ["O", "2i", 0.1706, 0.5777, 0.2158], ["O", "2i", 0.1871, 0.8856, 0.2275], ["O", "2i", 0.1977, 0.3178, 0.811], ["O", "2i", 0.2103, 0.2325, 0.1861], ["O", "2i", 0.2759, 0.957, 0.8815], ["O", "2i", 0.3221, 0.5638, 0.6031]], "relaxed_in": "r²SCAN+U (U = 3 eV on Cu)", "starting_structure": "a measured one from the Crystallography Open Database"}, "ground_state": {"method": "r²SCAN+U", "program": "dft", "energy_above_hull_meV_per_atom": 0}, "notes_on_the_results": {"notes": ["By their coarse meshes of k-points, the list's energies can be several meV off.", "The lowest orders that were compared lie within 1 meV per magnetic atom of each other, so in this method the crystal would order only below about 10 K, if at all, unless other pairs of spins couple more strongly.", "The magnetic order is undecided, since the lowest states are too close to rank with confidence. One of them has opposed spins and no net moment, and the values are for another.", "This is the lowest state found from nine collinear starts. The list's distances and energies, per Cu, are from rougher runs with fewer k-points, on the structure relaxed from parallel spins. With the full k-points, and relaxed only where that promised a gain, the best other state lies within 0.1 meV per Cu of it. The list leaves out further states, from +0.1 up.", "The electrons with a U may settle in several states, and this is the lowest that a search found in this cell."]}}